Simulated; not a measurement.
{"formula": "NiPdGe", "space_group": "P4/nmm", "property": "barrier to an atom's migration", "of": {"atom": "Ni", "mechanism": "vacancy", "path": "the easiest"}, "method": {"name": "r²SCAN in a supercell, on paths from nudged elastic bands in the learned potential PET-MAD", "program": "The DFT code, with UPET 0.3.1 and ASE 3.30 for the paths", "known_error": ""}, "notes": ["The barrier is the least energy, above the lowest form of one isolated vacancy, at which the hops that were found join into an endless path. The energy to make the vacancy, its binding to other defects, and zero-point motion are left out.", "The supercell has 48 atoms and repeats every 9.5 Å, with the crystal's lattice held. The vacancy is neutral, since the crystal is a metal.", "The potential's own figures and the size corrections come from structures that the learned potential PET-MAD relaxed and DFT didn't. The potential was trained on r²SCAN.", "Only hops between Ni's own sites were tried, though in an alloy a path through another element's may be lower.", "Each energy has its own size correction, for the strain between the defect and its periodic copies, which the potential finds in a cell of 288 atoms.", "The search follows a limited number of forms and hops, and can miss a lower path.", "Fixed settings of the search for hops, unless a run says otherwise: BFGS relaxes the defect's forms to 0.015 eV/Å or for 150 steps, whichever comes first. Each hop is first relaxed halfway along, in up to 5 of the roomiest ways past the atoms in between. Only hops that may bear on a barrier, and a few more, get a band, by one of those ways. Another way gets one only if its middle lies below that band's top, so a lower way can be missed. A band starts with 5 to 9 images between its ends, and has springs of 1 eV/Å² and the improved tangent. FIRE moves it to 0.3 eV/Å or for 25 steps, and then, with its top image climbing and looser limits for the others, to 0.04 eV/Å or for 80 steps. A band that passes a resting place is split there. A top image that hasn't settled is then moved on its own, by BFGS. A hop is given up if its ends relax to other places, if over 0.12 eV/Å is left on its top image, or if an atom jumps over 2.2 Å between images. In a larger cell BFGS relaxes each form and saddle to 0.01 eV/Å or for 110 steps, with a saddle kept from moving along its unstable mode, or along its band if none is found. It counts as lost there if its fastest atom's distance to one of its 4 nearest neighbours changes by over 0.3 Å. Any band still running 120 minutes into the search is stopped, and so is any relaxation at 180 minutes.", "Fixed settings of the denser bands in PET-MAD: up to 12 hops that still have no saddle, and may decide the easiest path or the barrier that was asked for, get such bands from two starts, and keep the lower. Those have 7 to 35 images between their ends, whatever number the run has set, and springs of 5 eV/Å². FIRE moves them whole for up to 250 steps, and only then do their top images climb, by BFGS. They are given up 220 minutes into the search, and in this potential the search's other two limits on time are 180 minutes longer than usual.", "Fixed settings of DFT's correction of a hop: it takes up to 10 quasi-Newton steps, which start from the potential's force constants and move no atom over 0.2 Å. They end once the next is predicted to change the energy by under 0.02 eV, or 0.06 after the last that is allowed, and that change is added. A saddle whose first forces reach 0.15 eV/Å (rms) is also tested by a step off it, if any step is left."], "caution": "The crystal's structure or ground state is in some doubt; see the notes after the results.", "structure": {"origin_choice": 2, "cell": {"a": 3.609, "c": 6.214}, "sites": [["Ni", "2a", 0.75, 0.25, 0], ["Pd", "2c", 0.25, 0.25, 0.3604], ["Ge", "2c", 0.25, 0.25, 0.7561]], "relaxed_in": "r²SCAN", "starting_structure": "a calculated one from the Materials Project"}, "values": {"barrier_eV": 1.45, "path_crosses_the_crystal": "in the ab plane", "hops_calculated_in_DFT": [{"between": "two Ni sites", "length_Å": 2.55, "direction": "along ⟨110⟩", "saddle_above_the_lowest_form_eV": 1.45}], "neighbours_of_the_moving_atom": {"at_the_limiting_saddle": "2 Ge at 2.21 Å, 2 Pd at 2.64 Å and 4 Ni at 2.77 Å", "nearest_other_atom_there": "Ge at 3.11 Å", "nearest_Ge_there_had_they_not_moved": "1.98 Å", "nearest_Ge_when_it_is_on_its_lattice_site": "4 at 2.36 Å"}, "size_correction_in_the_barrier_eV": -0.02, "by_the_learned_potential_alone": {"barrier_eV": 1.28, "energies_along_the_limiting_hop_without_size_correction_eV": [0.0, 0.32, 0.96, 1.3, 0.97, 0.32, 0.0], "limiting_hop_bows_by_Å": 0.0}}, "ground_state": {"method": "r²SCAN", "program": "dft", "energy_above_hull_meV_per_atom": 0, "magnetic_order": "none"}, "notes_on_the_results": {"notes": ["On the potential's vacancy and saddle, r²SCAN found forces of 0.09 eV/Å (rms). Relaxing them in r²SCAN moved atoms by up to 0.07 Å. That took 1 step for the vacancy and 1 step for the saddle.", "Of 3 candidate hops, the potential has a finished band for each. With no correction for the cell's size, it has the limiting hop's top at 1.30 eV. The lowest hops that this calculation left to the potential are one of 6.21 Å along c, with its top at 3.26 eV; one of 3.61 Å along a, at 3.45 eV.", "No barrier is given for all three directions, since the lowest path that was found between Ni's own sites needs a hop of 6.21 Å, while Ge's lie 2.36 Å from them, so that a cycle of jumps through those, which isn't tried, may be lower.", "In the supercell the potential has 1.30 eV for the saddle that limits its own easiest path, and on the same structures, with no atom moved, a second potential, PET-OMat, has 1.43 eV.", "The remaining notes are on the crystal's structure and ground state.", "Learned potentials relaxed some other structures of this formula and put them higher, and DFT didn't calculate them, so one may still be lower."]}, "run_times": {"this_property": ["The learned potential PET-MAD, relaxations and nudged elastic bands for a vacancy's hops, then single points of the smaller cell in PET-OMat (47 atoms, at least 3 paths, minima and saddles relaxed again with 287 atoms): 5.2 min on 16 vCPUs (AMD EPYC).", "The learned potential PET-MAD, finite-difference Hessian to precondition DFT's steps, 2 runs (47 atoms): 46 to 50 s each on 4 vCPUs (AMD EPYC).", "r²SCAN single point, 4 runs (47 atoms, 96 k-points): 55 s to 1.8 min each on 16 vCPUs (Intel Xeon), summing to 5.5 min.", "Together these used 3.0 vCPU-hours."]}}